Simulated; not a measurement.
{"formula": "Rb2CaPuO6", "space_group": "Fm-3m", "property": "orbital make-up of the electronic states", "method": {"name": "r²SCAN, with Löwdin's projections of the states", "program": "our DFT code", "known_error": "In our tests on 61 crystals, our DFT code and VASP agreed within 0.05 eV on a centre and 1 point on a share nine times in ten, but another choice of orbitals often changes a share by 10 to 60% of itself, and typically moves a centre by 0.1 eV, or by 0.3 for an early metal's d and 0.7 for a metal's p."}, "notes": ["Our DFT code projects the states on free atoms' orbitals, made orthogonal by Löwdin's method, and our own script averages over energy, so counts and shares are approximate.", "A shell's centre is the mean energy of the middle 80% of its filled states, over all its element's atoms, and its marks are the means around their 10% and 90% points. Its count includes its share of the bonds, so a formally empty shell has one too.", "What a shell has below the lowest energy that is counted, as in the 2s bands of N, O and F, is left out, so its count can be short.", "Energies are from the valence-band top, and states are counted down to −12 eV, or −17 for Rb 4p. A shell may have gaps between its marks, so its centre is a mean and needn't be a level. Weight in a distant band can pull a mark far out, and the centre too.", "In reality the 5f states of Pu are much changed by spin–orbit coupling and by correlation, which are left out, so their figures are only a rough guide.", "The shares of the highest filled and the lowest empty state are means over any states that are degenerate with them. Those within 0.3 eV can differ, since a flatter band nearby can outweigh that state.", "The rest of the states lies in shells that aren't named, such as most elements' outer s, or in no orbital, as between the atoms. Most metals' empty p shells aren't projected on, so their neighbours' counts and shares take in part of that weight.", "The empty d shell of Ca is projected on for the shares, and not for the counts.", "The d shells of Ca and Pu are wide enough to take in part of the neighbours' states, so their weight in the filled states can be too high.", "These states are calculated without spin–orbit coupling, which would split Rb 4p.", "The remaining notes are on the crystal's structure and ground state.", "The ground state's two gaps alone don't show whether spin–orbit coupling has inverted the bands.", "Where empty 5f levels set the gap, that in r²SCAN can be far narrower than a hybrid functional's, and we haven't tested it against measurement.", "With spin–orbit coupling a gap in r²SCAN is usually too narrow, unless the bands are inverted, so it needn't be nearer the real one than the gap without."], "values": {"filled_shells": {"Rb 4p": {"electrons_per_atom": 5.9, "centre_eV": -8.6, "lower_mark_eV": -8.7, "upper_mark_eV": -8.3}, "Pu 6d": {"electrons_per_atom": 1.7, "centre_eV": -2.92, "lower_mark_eV": -5.3, "upper_mark_eV": -2.6}, "Pu 5f": {"electrons_per_atom": 4.7, "centre_eV": -2.19, "lower_mark_eV": -2.7, "upper_mark_eV": -1.1}, "O 2p": {"electrons_per_atom": 4.7, "centre_eV": -1.72, "lower_mark_eV": -3.2, "upper_mark_eV": -0.1}}, "shares_within_0.3_eV_of_the_valence_band_top_percent": {"O 2p": 88, "Pu 5f": 5, "Ca 3d": 1, "the rest": 6}, "shares_within_0.3_eV_of_the_conduction_band_bottom_percent": {"Pu 5f": 99, "the rest": 1}, "shares_of_the_highest_filled_state_percent": {"O 2p": 85, "Pu 5f": 7, "the rest": 7}, "shares_of_the_lowest_empty_state_percent": {"Pu 5f": 99, "the rest": 1}}, "structure": {"cell": {"a": 8.636}, "sites": [["Rb", "8c", 0.25, 0.25, 0.25], ["Ca", "4a", 0, 0, 0], ["Pu", "4b", 0.5, 0.5, 0.5], ["O", "24e", 0.2725, 0, 0]], "relaxed_in": "r²SCAN", "starting_structure": "a calculated one from the Alexandria database"}, "ground_state": {"method": "r²SCAN", "program": "our DFT code", "energy_above_hull_meV_per_atom": 44, "magnetic_order": "none"}, "notes_on_the_results": {"notes": ["The highest energy at which Rb 4p holds most of the states is −8.46 eV, and the next band begins 4.80 eV above that."]}, "run_times": {"this_property": ["Our DFT code, r²SCAN single point with density of states, 2 runs (10 atoms, 6×6×6 k-mesh, 11×11×11 k-mesh for the density of states): 5 to 8 s each on 16 vCPUs (Intel Xeon).", "Of these, the runs added for the analysis of the shells (methods run: r²SCAN) used 80 vCPU-seconds.", "Of these, the runs added for the analysis of the band edges (methods run: r²SCAN) used 2.1 vCPU-minutes.", "A calculation may also rest on runs that weren't added for it."]}}